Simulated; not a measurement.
{"formula": "Ag7CuF12", "space_group": "P-1", "property": "orbital make-up of the electronic states", "method": {"name": "r²SCAN+U (U = 3 eV on Cu), with Löwdin's projections of the states", "program": "our DFT code", "known_error": "In our tests on eleven compounds of Cr to Ni, VASP's U, which acts on other orbitals than our DFT code's, gave the d states 1 to 9 points more of the valence edge, in one made the lowest empty state another band's, and moved the d states' centre up by up to 0.4 eV and the anion's p down by up to 0.6 in the five where those were compared, while another choice of orbitals often changes a share by 10 to 60% of itself."}, "notes": ["Our DFT code projects the states on free atoms' orbitals, made orthogonal by Löwdin's method, and our own script averages over energy, so counts and shares are approximate.", "A shell's centre is the mean energy of the middle 80% of its filled states, over all its element's atoms, and its marks are the means around their 10% and 90% points. Its count includes its share of the bonds, so a formally empty shell has one too.", "What a shell has below the lowest energy that is counted, as in the 2s bands of N, O and F, is left out, so its count can be short.", "Energies are from the valence-band top, and states are counted down to −12 eV. A shell may have gaps between its marks, so its centre is a mean and needn't be a level. Weight in a distant band can pull a mark far out, and the centre too.", "The U lowers the filled states of the shell that it acts on and raises the empty ones, so these figures depend on its size.", "The shares of the highest filled and the lowest empty state are means over any states that are degenerate with them. Those within 0.3 eV can differ, since a flatter band nearby can outweigh that state.", "The rest of the states lies in shells that aren't named, such as most elements' outer s, or in no orbital, as between the atoms. Most metals' empty p shells aren't projected on, so their neighbours' counts and shares take in part of that weight.", "The remaining notes are on the crystal's structure and ground state.", "r²SCAN+U can choose the wrong magnetic order, or give one to a crystal that really has none.", "Where Cu is beyond divalent, the gap and the moments can be false: r²SCAN with a U gave both to LaCuO₃, whose films are paramagnetic metals (Wang et al., arXiv:2504.07369, 2025).", "With a U, an order of the d orbitals can distort a crystal far more than it really does."], "caution": "The crystal's structure or ground state is in some doubt; see the notes after the results.", "structure": {"cell": {"a": 6.325, "b": 6.643, "c": 7.226, "alpha": 80.1, "beta": 80.74, "gamma": 72.13}, "sites": [["Ag", "1a", 0, 0, 0], ["Ag", "2i", 0.0078, 0.241, 0.5035], ["Ag", "2i", 0.4786, 0.2862, 0.7039], ["Ag", "2i", 0.4906, 0.2144, 0.2281], ["Cu", "1c", 0, 0.5, 0], ["F", "2i", 0.0866, 0.2348, 0.8001], ["F", "2i", 0.1059, 0.268, 0.1844], ["F", "2i", 0.2979, 0.4522, 0.4693], ["F", "2i", 0.3017, 0.5086, 0.9032], ["F", "2i", 0.3076, 0.9254, 0.4868], ["F", "2i", 0.3316, 0.8756, 0.0695]], "relaxed_in": "r²SCAN+U (U = 3 eV on Cu)", "starting_structure": "a calculated one from the Alexandria database"}, "values": {"filled_shells": {"Ag 4d": {"electrons_per_atom": 9.7, "centre_eV": -1.9, "lower_mark_eV": -4.7, "upper_mark_eV": -0.6}, "Cu 3d": {"electrons_per_atom": 9.1, "centre_eV": -3.58, "lower_mark_eV": -6.0, "upper_mark_eV": -1.8}, "F 2p": {"electrons_per_atom": 5.7, "centre_eV": -4.0, "lower_mark_eV": -5.7, "upper_mark_eV": -1.5}}, "shares_within_0.3_eV_of_the_valence_band_top_percent": {"Ag 4d": 69, "F 2p": 28, "Cu 3d": 1, "the rest": 2}, "shares_within_0.3_eV_of_the_conduction_band_bottom_percent": {"Ag 4d": 60, "F 2p": 37, "the rest": 2}, "shares_of_the_highest_filled_state_percent": {"Ag 4d": 70, "F 2p": 27, "Cu 3d": 1, "the rest": 2}, "shares_of_the_lowest_empty_state_percent": {"Ag 4d": 63, "F 2p": 35, "the rest": 2}}, "ground_state": {"method": "r²SCAN+U", "program": "our DFT code", "energy_above_hull_meV_per_atom": 26, "magnetic_order": "ferrimagnetic", "kind_of_order_is_decided_in_this_method": false}, "notes_on_the_results": {"notes": ["The remaining notes are on the crystal's structure and ground state.", "The crystal's relaxation moved far from the starting structure.", "The crystal's relaxation began in space group R-3 with 20 atoms in the primitive cell, and didn't keep that symmetry.", "The magnetic order is undecided, since the lowest states are too close to rank with confidence.", "The electrons with a U may settle in several states, and this is the lowest that a search found in this cell.", "The crystal has moments on Ag, which has no U, and in our tests on such compounds so narrow a gap in r²SCAN+U was typically a seventh of HSE06's."]}, "run_times": {"this_property": ["Our DFT code, r²SCAN+U single point with density of states (20 atoms, 100 k-points, 720-point k-mesh for the density of states, spin-polarised): 8.8 min on 16 vCPUs (AMD EPYC)."]}}